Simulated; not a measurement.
{"formula": "Sr4OBr6", "space_group": "P6_3mc", "property": "electronic permittivity and Born charges", "method": {"name": "HSE06 perturbation theory, with the ions held, on the structure from r²SCAN+rVV10", "program": "dft", "known_error": "In our tests of HSE06 on 19 crystals without moments, the electronic permittivity was typically 2% from the measured one, and at worst 35% too low."}, "notes": ["The indices and the reflectance, at normal incidence, hold well below the gap and above the vibrations, and the polarisability is by Clausius and Mossotti's relation. A single permittivity is a mean over directions, and the single index and the reflectance follow from the mean electronic permittivity. The principal indices are listed lowest first, and the birefringence is their spread.", "Tensors have x along a and y in the plane of a and b, and a Born tensor is that of the atom at its site's listed position, with a row for each direction of the field. An element's sites are numbered in the structure's order.", "The structure's stability wasn't tested in HSE06.", "The remaining notes are on the crystal's structure and ground state.", "The gap of a halide in r²SCAN+rVV10 is typically 25 to 35% too narrow, by our tests."], "values": {"electronic_permittivity": 3.27, "refractive_index": 1.81, "principal_refractive_indices": [1.808, 1.808, 1.813], "birefringence": 0.006, "reflectance_below_the_gap": 0.083, "electronic_polarisability_Å3_per_formula_unit": 32.4, "electronic_permittivity_tensor": [[3.27, 0, 0], [0, 3.27, 0], [0, 0, 3.29]], "born_charges_e": [{"site": "Sr1", "mean": 2.52, "tensor": [[2.35, 0, 0], [0, 2.35, 0], [0, 0, 2.86]]}, {"site": "Sr2", "mean": 2.49, "tensor": [[2.49, 0.04, -0.11], [0.04, 2.53, 0.06], [-0.09, 0.05, 2.45]]}, {"site": "O", "mean": -2.49, "tensor": [[-2.48, 0, 0], [0, -2.48, 0], [0, 0, -2.51]]}, {"site": "Br1", "mean": -1.23, "tensor": [[-1.14, -0.22, -0.12], [-0.22, -1.4, 0.07], [-0.11, 0.06, -1.15]]}, {"site": "Br2", "mean": -1.27, "tensor": [[-1.25, 0.08, -0.05], [0.08, -1.15, 0.03], [-0.06, 0.04, -1.41]]}]}, "structure": {"cell": {"a": 9.835, "c": 7.522}, "sites": [["Sr", "2b", "1/3", "2/3", 0], ["Sr", "6c", 0.2002, 0.7998, 0.4135], ["O", "2b", "1/3", "2/3", 0.3138], ["Br", "6c", 0.1372, 0.8628, 0.027], ["Br", "6c", 0.4665, 0.5335, 0.7096]], "relaxed_in": "r²SCAN+rVV10", "starting_structure": "a calculated one from the Materials Project"}, "ground_state": {"method": "r²SCAN+rVV10", "program": "dft", "energy_above_hull_meV_per_atom": 0, "magnetic_order": "none"}, "run_times": {"this_property": ["HSE06 single point (22 atoms, 2×2×2 k-mesh): 16 s on 16 vCPUs (AMD EPYC).", "HSE06 DFPT permittivity and Born charges with their ground state (22 atoms, 2×2×2 k-mesh, further k-points of its own for the field's response): 72 s on 32 vCPUs (AMD EPYC).", "Together these used 43 vCPU-minutes."]}}